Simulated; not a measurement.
{"formula": "RbAg2VS4", "space_group": "Ama2", "property": "band gap", "method": {"name": "HSE06, without phonons or spin–orbit coupling, but for the values that name the coupling", "program": "dft", "known_error": "In our tests on nine compounds of Cu with an early transition metal, HSE06 was usually too wide, by 0.3 eV on average, and in two such oxides of Ag it was within 0.25."}, "notes": ["HSE06's band edges were sought on its k-mesh, at points where the ground state's bands lie at or near their edges, and where its own levels pointed to a narrower gap. So a place that symmetry doesn't fix is usually taken from those bands, and is only rough.", "Coordinates of k are in the reciprocal axes of the conventional cell."], "structure": {"cell": {"a": 7.495, "b": 18.667, "c": 5.805}, "sites": [["Rb", "4b", 0.25, 0.1765, 0], ["Ag", "4a", 0, 0, 0.3367], ["Ag", "4b", 0.25, 0.3827, 0.2524], ["V", "4b", 0.25, 0.3822, 0.752], ["S", "4b", 0.25, 0.2867, 0.5465], ["S", "4b", 0.25, 0.4813, 0.5405], ["S", "8c", 0.0055, 0.3744, 0.9632]], "relaxed_in": "r²SCAN+rVV10", "starting_structure": "a calculated one from the Open Quantum Materials Database"}, "values": {"band_gap_eV": 1.9, "gap_type": "indirect", "valence_top_at": "near k = (0.24, 0.5, 0.5)", "conduction_bottom_at": "Γ", "least_direct_gap_eV": 2.0, "least_direct_gap_at": "near k = (0.06, 0.08, 0.47)", "band_gap_with_spin_orbit_eV": 1.89}, "ground_state": {"method": "r²SCAN+rVV10", "program": "dft", "energy_above_hull_meV_per_atom": 13, "band_gap_eV": 1.1, "magnetic_order": "none"}, "notes_on_the_results": {"notes": ["The gap with spin–orbit coupling is HSE06's, less the 0.01 eV that the coupling takes from the gap in r²SCAN on this structure."]}, "run_times": {"this_property": ["HSE06 single point with band energies (16 atoms, 48 k-points, bands at 3 k-points): 42 s on 32 vCPUs (Intel Xeon).", "r²SCAN single point, 2 runs (16 atoms): 18 s (24 k-points) and 38 s (120 k-points) on 4 vCPUs (Intel Xeon).", "r²SCAN single point with band energies (16 atoms, 24 k-points, bands at 50 k-points): 24 s on 16 vCPUs (Intel Xeon).", "r²SCAN single point with band energies, 2 runs (16 atoms, 24 k-points): 18 s (bands at 9 k-points) and 32 s (bands at 29 k-points) on 4 vCPUs (Intel Xeon).", "r²SCAN+SOC single point with band energies (16 atoms, 24 k-points, with a search for the band edges over many further k-points): 1.9 min on 16 vCPUs (Intel Xeon).", "Together these used 66 vCPU-minutes.", "Of these, the runs added for a study of the band edges with spin–orbit coupling (methods run: r²SCAN, r²SCAN+SOC) used 44 vCPU-minutes.", "A calculation may also rest on runs that weren't added for it."]}}